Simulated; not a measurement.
{"formula": "BaHo2ZnO5", "space_group": "Pnma", "property": "the electronic and static permittivities, Born charges and optical vibrations at Γ", "method": {"name": "the dielectric response, starting from the crystal as relaxed in revPBE+D3", "program": "our DFT code", "run_in": "revPBE+D3", "as_run": ["Our DFT code calculated the response to a field and the vibrations at Γ by perturbation theory in revPBE+D3, for the relaxed crystal."], "by_quantity": ["birefringence: revPBE+D3, of the electrons alone, at long wavelengths; in size", "refractive index: revPBE+D3, of the electrons alone, at long wavelengths"], "in_general": "Perturbation theory gives the electronic permittivity and, except in most magnets, the Born charges. Where it can't take the ground state's functional, another stands in. Harmonic vibrations give the ions' part. Against measurements, r²SCAN's electronic permittivity was typically 5% off (HSE06's 2%), at worst 31% high or 66% low, and the top frequency 3%. Across 120 crystals, r²SCAN's static permittivity was typically 4% off below 20, and 21% above. Our DFT code gives the electrons' response and force constants. A repeat uses VASP. Our own scripts take slopes where runs give only forces or Berry phases, impose symmetry and sum rules, find the modes, and apply Gonze and Lee's formulas.", "caveats": ["Our PAW files hold the 4f electrons of Ho in the core, as those of a trivalent ion, so its 4f moments and levels are left out unless a method treats that shell by name."]}, "notes": ["Our DFT code calculated the response to a field and the vibrations at Γ by perturbation theory in revPBE+D3, for the relaxed crystal."], "values": {"electronic_permittivity": 4.52, "static_permittivity": 20.5, "refractive_index": 2.126, "birefringence": 0.025, "lowest_optical_vibration_at_Γ_in_cm⁻¹": 51, "highest_vibration_at_Γ_without_the_longitudinal_shift_in_cm⁻¹": 599, "highest_vibration_at_Γ_with_the_longitudinal_shift_in_cm⁻¹": 599}, "structure": {"cell": {"a": 12.292, "b": 5.695, "c": 7.047}, "sites": [["Ba", "4c", 0.1002, 0.25, 0.0786], ["Ho", "4c", 0.2077, 0.25, 0.6207], ["Ho", "4c", 0.4256, 0.25, 0.9007], ["Zn", "4c", 0.349, 0.25, 0.3084], ["O", "4c", 0.4002, 0.25, 0.576], ["O", "8d", 0.0652, 0.5013, 0.6651], ["O", "8d", 0.2241, 0.0002, 0.3599]], "relaxed_in": "revPBE+D3", "starting_structure": "a measured one from the Crystallography Open Database"}, "notes_on_the_results": {"notes": ["Electronic permittivity ε∞, with the ions held: 4.57 along a, 4.53 along b and 4.46 along c, with a mean of 4.52. Well below the gap and above the vibrations, the mean gives a refractive index of 2.126, and the birefringence is 0.025.", "Born charges in e, as means over directions, with their range over an element's sites: Ba +2.83, Ho +3.71 to +3.84, Zn +2.07, O −2.52 to −2.45.", "Static permittivity, with the ions free and the cell held: 19.3 along a, 22.6 along b and 19.5 along c, with a mean of 20.5. Of the 16.0 that the ions add to the mean, 2.00 comes from the vibration at 209 cm⁻¹ (kinetic energy 87% O and 12% Zn), 1.93 from that at 286 cm⁻¹ (80% O and 15% Zn) and 1.91 from that at 261 cm⁻¹ (76% O, 14% Ho and 10% Zn). The lowest vibration that adds 0.1 or more is at 71 cm⁻¹ (69% Ba and 26% Ho), and adds 0.23. The polar vibrations' mean frequency, weighted by what each adds and taken over inverse squares, is 155 cm⁻¹.", "Optical vibrations at Γ, without the longitudinal shift, run from 51 to 599 cm⁻¹, and number 105. The lowest one's kinetic energy is 53% Ho, 19% O and 19% Ba, and the highest one's 99% O. With the field that a long polar wave brings, the polar vibrations reach 597 cm⁻¹ at most, so the highest frequency is still the 599 of one that isn't polar."]}, "run_times": {"this_calculation": ["Our DFT code, revPBE+D3 DFPT Γ-point phonons, permittivity and Born charges with their ground state (36 atoms, 24 k-points, 192-point k-mesh for the field's response in a reduced basis): 12 min on 16 vCPUs (AMD EPYC)."]}}